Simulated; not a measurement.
{"formula": "CoIr2Ga3", "space_group": "P4/mmm", "property": "orbital make-up of the electronic states", "method": {"name": "r²SCAN, with Löwdin's projections of the states", "program": "our DFT code", "known_error": "In our tests on 61 crystals, our DFT code and VASP agreed within 0.05 eV on a centre and 1 point on a share nine times in ten, but another choice of orbitals often changes a share by 10 to 60% of itself, and typically moves a centre by 0.1 eV, or by 0.3 for an early metal's d and 0.7 for a metal's p."}, "notes": ["Our DFT code projects the states on free atoms' orbitals, made orthogonal by Löwdin's method, and our own script averages over energy, so counts and shares are approximate.", "A shell's centre is the mean energy of the middle 80% of its filled states, over all its element's atoms, and its marks are the means around their 10% and 90% points. Its count includes its share of the bonds, so a formally empty shell has one too.", "Energies are from the Fermi level, and states are counted down to −12 eV, or −17 for Ga 4s and Ga 4p. A shell may have gaps between its marks, so its centre is a mean and needn't be a level. Weight in a distant band can pull a mark far out, and the centre too.", "Densities of states are of both spins, and are converged to about 5%, except beside narrow peaks and in dips. Those at the Fermi level are averaged over about 0.1 eV, so beside a steep edge they take in its tail.", "The rest of the states lies in shells that aren't named, such as most elements' outer s, or in no orbital, as between the atoms. Most metals' empty p shells aren't projected on, so their neighbours' counts and shares take in part of that weight.", "These states are calculated without spin–orbit coupling, which would split Ir 5d.", "The remaining notes are on the crystal's structure and ground state.", "r²SCAN puts the magnetic metals Cr, Fe and Co too low in energy beside many of their compounds, so one that has been made can seem unstable, most of all where that element is among its competing phases.", "r²SCAN can give a metal moments that are too large, or that the real one lacks, and can choose the wrong order."], "caution": "The crystal's structure or ground state is in some doubt; see the notes after the results.", "structure": {"cell": {"a": 2.966, "c": 8.985}, "sites": [["Co", "1a", 0, 0, 0], ["Ir", "2g", 0, 0, 0.3279], ["Ga", "1d", 0.5, 0.5, 0.5], ["Ga", "2h", 0.5, 0.5, 0.1511]], "relaxed_in": "r²SCAN", "starting_structure": "a calculated one from the Alexandria database"}, "values": {"filled_shells": {"Co 3d": {"electrons_per_atom": 8.0, "centre_eV": -2.0, "lower_mark_eV": -4.1, "upper_mark_eV": -0.9}, "Ir 5d": {"electrons_per_atom": 8.1, "centre_eV": -3.4, "lower_mark_eV": -6.3, "upper_mark_eV": -1.4}, "Ga 4s": {"electrons_per_atom": 1.0, "centre_eV": -8.32, "lower_mark_eV": -11.1, "upper_mark_eV": -4.6}, "Ga 4p": {"electrons_per_atom": 2.2, "centre_eV": -5.11, "lower_mark_eV": -9.5, "upper_mark_eV": -1.6}}, "states_at_the_fermi_level_per_eV_per_atom": 0.23, "mean_states_per_eV_per_atom_in_ranges_from_the_fermi_level": {"−1.5 to 0 eV": 0.62, "−0.3 to 0 eV": 0.28, "0 to 0.3 eV": 0.22, "0 to 1.5 eV": 0.41}, "shares_at_the_fermi_level_percent": {"Ir 5d": 32, "Co 3d": 28, "Ga 4p": 22, "Ga 4s": 9, "the rest": 9}, "states_at_the_fermi_level_per_eV_per_atom_of_its_element": {"Co 3d": 0.39, "Ir 5d": 0.23, "Ga 4s": 0.041, "Ga 4p": 0.1}}, "ground_state": {"method": "r²SCAN", "program": "our DFT code", "energy_above_hull_meV_per_atom": 53, "magnetic_order": "antiferromagnetic", "kind_of_order_is_decided_in_this_method": false}, "notes_on_the_results": {"notes": ["Within 1.5 eV of the Fermi level the density of states, per eV and atom and averaged over about 0.1 eV, is highest (1.31) at −1.40 eV. Within 1.5 eV of the Fermi level it is lowest (0.21) at +0.15 eV.", "The remaining notes are on the crystal's structure and ground state.", "The magnetic order is undecided, since the lowest states are too close to rank with confidence."]}, "run_times": {"this_property": ["Our DFT code, r²SCAN single point with density of states (12 atoms, 432 k-points, 1,936-point k-mesh for the density of states, spin-polarised): 74 s on 16 vCPUs (AMD EPYC)."]}}